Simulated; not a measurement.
{"formula": "Rb4LiCd3F12", "space_group": "Im-3m", "property": "plasma frequency and Fermi velocity", "method": {"name": "r²SCAN", "program": "The DFT code and BoltzTraP2 26.3.1", "known_error": "In our tests on 28 metals, its plasma frequencies missed the measured ones by 13% in the median and were mostly too high, most of all in the magnets Fe and FeSn, at 1.7 and 2.6 times the measured."}, "notes": ["BoltzTraP2 interpolated the bands from 35 irreducible k-points. The sums over the Fermi surface are at 300 K, without spin–orbit coupling. The plasma frequency is Drude's, unscreened. All electrons are taken to have one mean free path λ, which isn't calculated. Correlations that make electrons heavier are left out.", "These are the figures of the magnetic order that is given, and can change much with that order.", "The remaining notes are on the crystal's structure and ground state.", "Without a U, r²SCAN can turn an insulating oxide or halide with moments into a metal.", "r²SCAN can give a metal moments that are too large, or that the real one lacks, and can choose the wrong order."], "caution": "The crystal's structure or ground state is in some doubt; see the notes after the results.", "values": {"plasma_frequency_eV": 1.17, "rms_fermi_velocity_1e5_m_per_s": 1.75, "resistivity_times_mean_free_path_1e-16_ohm_m2": 66.7, "spin_polarisation_of_current_percent": -100}, "structure": {"cell": {"a": 8.657}, "sites": [["Rb", "8c", 0.25, 0.25, 0.25], ["Li", "2a", 0, 0, 0], ["Cd", "6b", 0, 0.5, 0.5], ["F", "12d", 0.25, 0, 0.5], ["F", "12e", 0.2496, 0, 0]], "relaxed_in": "r²SCAN", "starting_structure": "a calculated one from the Alexandria database"}, "ground_state": {"method": "r²SCAN", "program": "dft", "energy_above_hull_meV_per_atom": 14, "magnetic_order": "ferromagnetic"}, "notes_on_the_results": {"notes": ["The mean plasma frequency is 0.04 eV for the majority spin and 1.17 eV for the minority spin, which add in squares. In these sums the two spins have 0.00 and 0.27 states per eV and atom. With one relaxation time, the current's spin polarisation is 100%, in favour of the minority spin.", "The remaining notes are on the crystal's structure and ground state.", "The ground state's Fermi level lies about 0.2 eV below a gap of about 4.8 eV, with 1 hole between them for every 20 atoms. A functional without exact exchange, or a high symmetry, can spread out a carrier that the real crystal traps."]}, "run_times": {"this_property": ["r²SCAN single point with band energies, 3 runs (20 atoms, 7×7×7 k-mesh, spin-polarised): from 23 s (bands at 20 k-points) to 27 s (bands at 35 k-points) on 16 vCPUs, summing to 76 s.", "BoltzTraP2, band interpolation and Boltzmann transport, 2 runs (20 atoms, 6 bands): 3 s (20 irreducible k-points) and 4 s (35 irreducible k-points) on 4 vCPUs (Intel Xeon).", "Together these used 21 vCPU-minutes."]}}